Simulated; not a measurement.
{"formula": "MgPd2Al", "space_group": "P4/mmm", "property": "relaxed structure and formation energy", "method": {"name": "r²SCAN", "program": "dft", "known_error": "On alloys and other crystals with few anions or none in our tests, it missed measured formation enthalpies by 0.05 eV per atom and volumes by 1.5% on average. Its competing phases and elements may have used one too. Put on one zero, their energies agreed within 0.13 meV per atom in nine of ten, but about one magnetic run in fifty ended in another state."}, "notes": ["A learned potential took the relaxation's first steps, and DFT finished it. No distortion of lower symmetry was looked for, except any that an order of spins or orbitals brings, so the crystal may be unstable against one.", "The hull is built from a list of measured and predicted phases of these elements, in the same method. Most of those were relaxed by a learned potential and then loosely by DFT, which in a few left the potential's cell as it was.", "In our tests the cohesive energies of 22 transition metals missed by 0.4 eV per atom on average, and a compound carries its elements' errors in proportion.", "The states at the Fermi level are averaged over about 0.1 eV."], "caution": "Some of these results are doubtful; see the notes after them.", "structure": {"cell": {"a": 3.042, "c": 6.486}, "sites": [["Mg", "1a", 0, 0, 0], ["Pd", "2h", 0.5, 0.5, 0.2718], ["Al", "1b", 0, 0, 0.5]], "relaxed_in": "r²SCAN", "before_relaxation": {"source": "a calculated one from the Alexandria database", "space_group": "P4/mmm", "cell": {"a": 3.046, "c": 6.631}, "sites": [["Mg", "1a", 0, 0, 0], ["Pd", "2h", 0.5, 0.5, 0.273], ["Al", "1b", 0, 0, 0.5]]}}, "values": {"formation_energy_eV_per_atom": -0.838, "energy_above_hull_meV_per_atom": 0, "cohesive_energy_eV_per_atom": 4.21, "band_gap_eV": 0.0, "states_at_fermi_level_per_eV_per_atom": 0.35, "unenhanced_sommerfeld_coefficient_mJ_per_K2_per_mol_of_atoms": 0.83, "density_g_per_cm3": 7.31, "volume_Å3_per_atom": 15.0, "magnetic_order": "none", "dimensions_of_bonding": 3, "is_polar": false, "nearest_neighbours_Å": {"Pd–Al": 2.61, "Mg–Pd": 2.78}, "neighbours": {"Mg": "8 Pd at 2.78 Å and 4 Mg at 3.04 Å", "Pd": "4 Al at 2.61 Å, 4 Mg at 2.78 Å and 5 Pd (1 at 2.96 and 4 at 3.04 Å)", "Al": "8 Pd at 2.61 Å and 4 Al at 3.04 Å"}, "shortest_distances_of_other_pairs_Å": {"Mg–Al": 3.24}, "lowest_mixture_of_other_formulas": [{"formula": "MgPd3Al2", "space_group": "P4/mmm", "share_of_atoms": 0.5, "formation_energy_eV_per_atom": -0.864, "structure_is_from": "Alexandria"}, {"formula": "Mg2Pd3Al", "space_group": "Cmmm", "share_of_atoms": 0.5, "formation_energy_eV_per_atom": -0.799, "structure_is_from": "Alexandria"}], "energy_above_that_mixture_meV_per_atom": -7}, "notes_on_the_results": {"notes": ["The formation energy is relative to hcp Mg, fcc Pd (ferromagnetic in r²SCAN, unlike the real metal; the moments lower it by about 10 meV per atom) and fcc Al.", "Learned potentials relaxed some other structures of this formula and put them higher, and DFT didn't calculate them, so one may still be lower. The nearest is in space group Fm-3m, and is estimated to lie about 10 meV per atom higher.", "The relaxed crystal is itself among the listed phases, one from Alexandria.", "No lower state came from starting with parallel spins."]}, "run_times": {"relaxation_and_ground_state": ["The learned potential PET-MAD, first guess at the structure, which DFT may not use (4 atoms): 13 s on 4 vCPUs (AMD EPYC).", "r²SCAN single point, 4 runs (4 atoms): from 5 s (512 k-points, light settings) to 7 s (512 k-points, spin-polarised, light settings) on 4 vCPUs (AMD EPYC), summing to 24 s.", "r²SCAN relaxation (4 atoms, 576 k-points, 10 steps): 14 s on 4 vCPUs (AMD EPYC).", "r²SCAN relaxation (4 atoms, 3,388 k-points, 10 steps): 17 s on 16 vCPUs (AMD EPYC).", "r²SCAN single point with band energies (4 atoms, 726 k-points, bands at 306 k-points): 12 s on 4 vCPUs (AMD EPYC).", "Together these used 8.7 vCPU-minutes."]}}